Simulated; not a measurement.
{"formula": "CuInSeS", "space_group": "Cc", "property": "point defect", "of": {"defect": "N on Se's site"}, "method": {"name": "HSE06 supercell at one k-point, with the atoms held where r²SCAN left them after a search in PBEsol, and corrected for its size", "program": "VASP 6.6.1, with our DFT code for the band gap and the permittivities, and pydefect 0.10.1 for the correction"}, "notes": ["Charges from +1 to −1 were calculated, in a supercell of 48 atoms whose images lie 10.6 Å apart. There, at one mean-value k-point, away from Γ, VASP relaxed eight defect structures with PBEsol, and then, with r²SCAN, the best at each charge that the defect held. A relaxation stops, often at its first step in the second functional, once it is predicted to gain under 4 meV more in the first or 8 meV in the second, and that gain is counted. One that runs out of steps may have up to 50 meV left. The size correction (after Kumagai and Oba) uses a static permittivity of 11.5 to 12.0 by axis, from our DFT code's perturbation theory with r²SCAN. That functional gives this crystal a direct gap of only 0.25 eV, so the permittivity is a rough one, from a coarse k-mesh that avoids the points of high symmetry.", "Only the nearest neighbours are listed, so longer bonds may be left out.", "The remaining notes are on the crystal's structure and ground state.", "r²SCAN puts Cu's and Ag's filled d levels too high, so such a compound's gap is typically 0.6 to 1.1 eV too narrow, and can close."], "caution": "Some of these results are doubtful; see the notes after them.", "structure": {"cell": {"a": 8.006, "b": 8.007, "c": 6.958, "beta": 125.06}, "sites": [["Cu", "4a", 0, 0.1088, 0], ["In", "4a", 0.0193, 0.3709, 0.4992], ["Se", "4a", 0.3713, 0.1419, 0.2489], ["S", "4a", 0.401, 0.3873, 0.7497]], "relaxed_in": "r²SCAN", "starting_structure": "a calculated one from the Open Quantum Materials Database"}, "values": {"host_band_gap_eV": 1.0, "stable_charges": [0, -1], "transition_levels": [{"charges": "0/-1", "above_valence_band_eV": null, "below_conduction_band_eV": null}]}, "ground_state": {"method": "r²SCAN", "program": "our DFT code", "energy_above_hull_meV_per_atom": 2, "magnetic_order": "none"}, "notes_on_the_results": {"notes": ["VASP then ran HSE06 on two of the defect's structures and on the perfect cell, with the atoms held. Those are the states that were stable in r²SCAN or might become so, and the hybrid hasn't tested any other charge. The valence-band top is the perfect cell's highest level, moved by r²SCAN's step from its k-point to the true top, and the gap of 1.0 eV is HSE06's by our DFT code.", "A carrier that is widely spread in r²SCAN isn't shown to be localised in the hybrid. In so small a cell its exchange with itself and the size correction then make its level too deep, so that isn't settled. In our tests such acceptors came out 0.15 to 0.35 eV deeper than measured.", "As the Fermi level rises through the gap, the defect's charge goes from 0 to −1. (0/−1) isn't settled, and came out 0.19 eV above the valence-band top and 0.81 eV below the conduction-band bottom. No positive state was found to be stable in the gap.", "Counting from the valence-band top, the study from r²SCAN's energies, in the same gap, has (0/−1) shallow, about 0.05 eV from the valence-band top by a hydrogen-like model.", "At a charge of −1, it has 2 Cu at 1.96 Å and 2 In at 2.13 Å, where Se had 2 Cu at 2.45 Å and 2 In at 2.60 Å. At a charge of 0, with one unpaired electron and 68% of the atoms' spin on two Cu and one N, it has 2 Cu at 1.97 Å and 2 In at 2.15 Å, where Se had 2 Cu at 2.45 Å and 2 In at 2.60 Å."], "on_the_method": {"known_error": "Only two deep acceptors' levels were checked, which were 0.06 and 0.13 eV deeper than measured."}}, "run_times": {"this_property": ["Our DFT code, r²SCAN single point (8 atoms, 60 k-points): 11 s on 4 vCPUs (AMD EPYC).", "Our DFT code, HSE06 single point with band energies (8 atoms, 75 k-points, bands at 1 k-point): 77 s on 16 vCPUs (AMD EPYC).", "Our DFT code, r²SCAN single point with band energies (8 atoms, 5×5×5 k-mesh, bands at 4 k-points): 16 s on 4 vCPUs (AMD EPYC).", "Our DFT code, r²SCAN DFPT permittivity and Born charges with their ground state (8 atoms, 48 k-points): 2.9 min on 16 vCPUs (AMD EPYC).", "Our DFT code, r²SCAN DFPT Γ-point phonons with their ground state (8 atoms, 48 k-points): 13 min on 16 vCPUs (AMD EPYC).", "pydefect, finite-size charge corrections, 8 runs: 2 to 3 s each on 4 vCPUs, summing to 17 s.", "Its runs, timed or not, include those on the perfect crystal, and the semilocal search for the defect's structures."]}}